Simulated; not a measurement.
{"formula": "La2Fe", "space_group": "Pnma", "property": "relaxed structure and formation energy", "method": {"name": "r²SCAN", "program": "dft", "known_error": "On magnetic metals in our tests, it missed measured formation enthalpies by 0.08 eV per atom and volumes by 2% on average. Its competing phases and elements may have used any of our builds. Put on one zero, their energies agreed within 0.13 meV per atom in nine of ten, but about one magnetic run in fifty ended in another state."}, "notes": ["A learned potential took the relaxation's first steps, and DFT finished it. No distortion of lower symmetry was looked for, except any that an order of spins or orbitals brings, so the crystal may be unstable against one.", "The hull is built from a list of measured and predicted phases of these elements, in the same method. Most of those were relaxed by a learned potential and then loosely by DFT, which in a few left the potential's cell as it was.", "In our tests the cohesive energies of 22 transition metals missed by 0.4 eV per atom on average, and a compound carries its elements' errors in proportion.", "The states at the Fermi level are averaged over about 0.1 eV.", "A label such as La1 counts that element's sites, in the structure's order.", "Our list of phases has no other structure of this formula, so none was compared.", "r²SCAN puts the magnetic metals Cr, Fe and Co too low in energy beside many of their compounds, so one that has been made can seem unstable, most of all where that element is among its competing phases. In our tests, the formation energies of CoSb, Co₂P, Zr₂Co, HfCo₂, FeGe, FeSi and Cr₃Si lay about 0.1 to 0.2 eV per atom above measured ones, but those of Pt's alloys with Cr or Fe (CrPt₃, FePt, FePt₃ and Fe₃Pt) lay about as far below.", "r²SCAN can give a metal moments that are too large, or that the real one lacks, and can choose the wrong order."], "values": {"formation_energy_eV_per_atom": 0.205, "energy_above_hull_meV_per_atom": 205, "cohesive_energy_eV_per_atom": 3.97, "band_gap_eV": 0.0, "states_at_fermi_level_per_eV_per_atom": 0.83, "unenhanced_sommerfeld_coefficient_mJ_per_K2_per_mol_of_atoms": 1.95, "density_g_per_cm3": 6.55, "volume_Å3_per_atom": 28.21, "magnetic_order": "antiferromagnetic", "kind_of_order_is_decided_in_this_method": true, "net_moment_μB_per_formula_unit": 0.0, "dimensions_of_bonding": 3, "is_polar": false, "nearest_neighbours_Å": {"La–Fe": 2.8}, "neighbours": {"La1": "5 Fe (1 at 2.80, 2 at 3.42 and 2 at 3.72 Å) and 8 La at 3.50 to 3.88 Å", "La2": "4 Fe (1 at 2.82, 1 at 2.84 and 2 at 3.20 Å, the nearest two 111° apart) and 8 La at 3.50 to 3.88 Å", "Fe": "7 La (3 at 2.80 to 2.84 and 4 at 3.20 to 3.42 Å)"}, "lowest_mixture_of_other_formulas": [{"formula": "La", "share_of_atoms": 0.667}, {"formula": "Fe", "share_of_atoms": 0.333}], "energy_above_that_mixture_meV_per_atom": 205}, "structure": {"cell": {"a": 7.543, "b": 5.175, "c": 8.672}, "sites": [["La", "4c", 0.0289, 0.25, 0.1644], ["La", "4c", 0.1317, 0.25, 0.6026], ["Fe", "4c", 0.2556, 0.25, 0.9088]], "relaxed_in": "r²SCAN", "before_relaxation": {"source": "a calculated one from the Alexandria database", "space_group": "Pnma", "cell": {"a": 7.227, "b": 5.323, "c": 8.172}, "sites": [["La", "4c", 0.0387, 0.25, 0.1522], ["La", "4c", 0.1213, 0.25, 0.6104], ["Fe", "4c", 0.2468, 0.25, 0.9384]]}}, "notes_on_the_results": {"notes": ["The formation energy is relative to double hcp La and ferromagnetic bcc Fe."]}, "run_times": {"relaxation_and_ground_state": ["The learned potential PET-OMat, first guess at the structure, which DFT may not use (12 atoms): 7 s on 4 vCPUs (Intel Xeon).", "r²SCAN single point, 2 runs (12 atoms): 43 s (36 k-points, spin-polarised) and 48 s (144 k-points, light settings) on 4 vCPUs (Intel Xeon).", "r²SCAN single point, 16 runs (spin-polarised): from 12 s (12 atoms, 144 k-points, light settings) to 32 s (12 atoms, 280 k-points) on 16 vCPUs, summing to 6.2 min.", "r²SCAN relaxation, 3 runs (12 atoms, spin-polarised): from 34 s (120 k-points, 7 steps) to 70 s (128 k-points, 16 steps) on 16 vCPUs (AMD EPYC), summing to 2.6 min.", "r²SCAN single point with band energies (12 atoms, 280 k-points, bands at 137 k-points, spin-polarised): 72 s on 16 vCPUs (AMD EPYC).", "Together these used 2.8 vCPU-hours."]}}